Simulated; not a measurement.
{"about": "The threshold displacement energy is the least kinetic energy that one atom of a crystal has to be given for a defect to be left behind. It decides which ions and electrons damage the crystal in plasma etching, ion implantation and electron microscopy, and it depends strongly on the direction of the kick.", "case": "S, bonded to 3 Mo, in MoS2 (2H structure), kicked in one direction (about 3° off [0 0 0 −1], 128° from pointing at a bonded neighbour)", "series": ["Displacing S, bonded to 3 Mo, in MoS2 (2H structure), as the kick's direction (indexed in hexagonal axes) changes", "Displacing an atom X, bonded to 3 A, in crystals AX2 of the 2H structure, with the kick's direction fixed (about 3° off [0 0 0 −1], 128° from pointing at a bonded neighbour), as the crystal changes"], "method": "Born–Oppenheimer molecular dynamics in r²SCAN, in VASP (plane waves to 300 eV, the PAW files Mo_pv, S, the Γ point alone, no spin, and Gaussian smearing of 0.1 eV), in a cell of 150 atoms at the lattice constants of r²SCAN+rVV10. One atom of the relaxed crystal is given the kick, and our own velocity Verlet integrator moves the atoms on VASP's forces. Friction on the half of the atoms that lie farthest from the kick stands in for the rest of the crystal. A trajectory ends once every atom is back on a site of its own element, though not necessarily its first one, or once the damage has stopped changing. What is left is then relaxed, and counts as damage if an atom is still out of place and the cell lies over 0.5 eV above the perfect one. The kick is raised in strides of 20%, or more while no atom gets far, and the first stride that leaves damage is halved. Where an atom first went over 1.8 bonds and came back, at under two thirds of the threshold, the kicks 9.5% on either side are tried too. This is the bulk crystal, in which the next layer stops an atom that would leave a monolayer.", "limits": "The nuclei are classical and start at rest, with no thermal or zero-point motion, which would blur the threshold. The electrons stay in their lowest state without spin, so excited states and doping play no part. The cell as a whole is neutral, though a vacancy and an interstitial in it can take opposite charges. Damage counts as lasting if it's still there at the end, however small the barrier to its healing, so much of it may not survive at room temperature. A stronger kick doesn't always leave more damage, and a narrow window of damage can be missed between the kicks that were tried, or below them.", "tests_of_the_method": "The cell's size, the friction and the rules for ending a trajectory were tested without DFT, on 180 thresholds in eight classical models of Si, diamond, SiC, GaN, CdTe, quartz and MgO, against longer runs in cells of about 4,000 atoms with no friction, and with the damage relaxed in both. Of the thresholds for any damage, 60% were the same and 86% within 20%, but 8% differed by over a factor of 1.5, and those for a vacancy and an interstitial did about as well. In the same models a search in steps of 9.5% found a lower window of damage in a tenth of the cases, a median 30% lower. The PAW files' errors at short range are from two free atoms' energy in r²SCAN, in VASP at 400 eV, less that with all electrons, in PySCF. Of 24 relaxed vacancy–interstitial pairs that were drawn at random (in Al2O3, AlN, GaAs, Ge, MgO, Si3N4, SiC, SiGe, SiO2), and run for 0.5 ps at about 250 K, 24 lasted. ", "lab_check": "In crystals of this sort these thresholds haven't been checked against measurements. In oxides, the same method's least thresholds for O came out 60% and 72% under two measured ones.", "crystal_in_r²SCAN": {"name": "MoS2 (2H structure)", "axes_in_which_directions_are_indexed_Å": {"a": [3.173, 0.0, 0.0], "b": [-1.587, 2.748, 0.0], "c": [0.0, 0.0, 12.435]}, "volume_per_atom_Å³": 18.07, "masses_Da": {"Mo": 95.95, "S": 32.06}, "shortest_distance_between_the_supercell's_images_Å": 15.0, "the_struck_atom's_bonds_Å": {"Mo": [2.4, 2.4, 2.4]}, "note": "The cell, and so its axes and volume, are r²SCAN+rVV10's.", "the_struck_atom's_Bader_charge": -0.61, "mean_Bader_charges": {"Mo": 1.22, "S": -0.61}}, "direction": {"name": "about 3° off [0 0 0 −1], 128° from pointing at a bonded neighbour", "unit_vector": [0.052, 0.006, -0.999], "atoms_near_its_line": [{"element": "S", "ahead_Å": 3.02, "aside_Å": 1.98}, {"element": "S", "ahead_Å": 3.12, "aside_Å": 1.82}, {"element": "S", "ahead_Å": 3.18, "aside_Å": 1.7}, {"element": "Mo", "ahead_Å": 4.66, "aside_Å": 0.24}]}, "threshold_displacement_energy_in_r²SCAN": {"for_any_lasting_damage": {"eV": 7.93, "between_eV": [7.57, 8.29]}, "for_a_vacancy_and_an_interstitial": {"eV": 7.93, "between_eV": [7.57, 8.29]}, "about": "Each is the middle of the two kicks that it lies between. The second needs an empty site: one that is left over when as many sites as possible are each given an atom of their own, within 0.8 of their shortest bond, or 0.65 for an atom of another element that has a nearer site. The second is usually sought up to three times the first, or 153 eV. The first also counts switched bonds and swapped atoms, if they cost over 0.5 eV. Either counts damage among any of the crystal's elements, and not only the struck one."}, "kicks_tried_in_r²SCAN": [{"kick_eV": 6.91, "outcome": "no damage: the crystal healed", "farthest_move_of_the_struck_atom_Å": 1.64, "most_kinetic_energy_of_another_atom_eV": 0.9, "fs": 130, "steps": 42, "drift_in_energy_as_percent_of_the_kick": -0.4}, {"kick_eV": 7.57, "outcome": "no damage: the crystal healed", "farthest_move_of_the_struck_atom_Å": 1.81, "most_kinetic_energy_of_another_atom_eV": 1.0, "fs": 160, "steps": 50, "drift_in_energy_as_percent_of_the_kick": -0.1}, {"kick_eV": 8.29, "outcome": "damage (empty sites: 1 S; atoms between sites or sharing one: 2 S)", "farthest_move_of_the_struck_atom_Å": 2.41, "most_kinetic_energy_of_another_atom_eV": 0.4, "stored_energy_eV": 6.01, "fs": 368, "steps": 79, "drift_in_energy_as_percent_of_the_kick": 0.4}], "course_of_the_weakest_damaging_kick_in_r²SCAN": {"kick_eV": 8.29, "columns": ["fs", "the struck atom's distance from its site, Å", "its kinetic energy, eV", "the cell's potential energy, eV"], "rows": [[4.52, 0.32, 7.68, 0.62], [6.17, 0.43, 7.26, 1.04], [7.87, 0.54, 6.78, 1.51], [11.47, 0.76, 5.74, 2.54], [17.52, 1.09, 4.09, 4.13], [27.79, 1.52, 1.96, 6.17], [39.35, 1.82, 0.66, 7.28], [60.58, 2.04, 0.13, 7.54], [87.12, 2.03, 0.38, 6.97], [134.9, 2.01, 0.09, 7.43], [198.6, 2.41, 0.02, 7.06], [294.15, 2.09, 0.17, 6.8]], "highest_potential_energy": {"eV": 7.6, "as_percent_of_the_kick": 92, "fs": 124.3, "the_struck_atom's_distance_from_its_site_Å": 1.96}, "most_kinetic_energy_of_another_atom": {"element": "S", "eV": 0.35, "fs": 103.0}, "closest_approaches_Å": {"Mo–Mo": 3.02, "Mo–S": 2.23, "S–S": 1.89}, "error_of_the_PAW_files_for_two_free_atoms_that_close_as_percent_of_the_kick": {"S–S": -0.9}}, "what_it_leaves_in_r²SCAN": {"kick_eV": 8.29, "the_struck_atom_ends": "sharing a site of S with an atom of S, 2.2 Å from its start", "empty_sites": [{"element": "S", "from_the_struck_atom's_site_Å": 0.0}], "atoms_out_of_place": 2, "those_atoms": [{"atom": "the struck S (number 2)", "moved_Å": 2.21, "nearest_site": "S", "from_that_site_Å": 1.51, "from_the_nearest_empty_site_or_its_periodic_image_Å": 2.21, "shares_that_site_with_number": 3, "neighbours_Å": [["S", 1.97], ["Mo", 2.55]]}, {"atom": "another S (number 3)", "moved_Å": 0.85, "nearest_site": "S", "from_that_site_Å": 0.85, "from_the_nearest_empty_site_or_its_periodic_image_Å": 3.76, "shares_that_site_with_number": 2, "neighbours_Å": [["S", 1.97], ["Mo", 2.45], ["Mo", 2.45]]}], "atoms_that_took_a_like_atom's_site": 0, "stored_energy_eV": 6.01, "stored_as_percent_of_the_kick": 72}, "energies_by_method": {"about": "Single points in VASP, without spin, on the r²SCAN structures from the kick of 8.29 eV, each less the perfect cell's energy in the same method. They show how far the methods agree on the energies behind the threshold, and aren't thresholds themselves.", "potential_energy_of_its_highest_frame": {"r²SCAN": {"eV": 7.6}, "PBEsol": {"eV": 7.08, "percent_over_r²SCAN": -6.9}, "RPBE": {"eV": 7.24, "percent_over_r²SCAN": -4.8}, "HSE06": {"eV": 7.68, "percent_over_r²SCAN": 1.0}, "with_other_settings": {"r²SCAN on four k-points": {"eV": 7.59, "percent_over_r²SCAN": -0.2}, "r²SCAN at 500 eV, with the PAW files Mo_sv_GW, S_h": {"eV": 7.62, "percent_over_r²SCAN": 0.2}}, "the_methods_agree_on_its_sign": true}, "energy_stored_in_the_relaxed_damage": {"r²SCAN": {"eV": 6.01}, "PBEsol": {"eV": 5.63, "percent_over_r²SCAN": -6.4}, "RPBE": {"eV": 5.71, "percent_over_r²SCAN": -5.0}, "HSE06": {"eV": 6.07, "percent_over_r²SCAN": 1.0}, "with_other_settings": {"r²SCAN on four k-points": {"eV": 5.99, "percent_over_r²SCAN": -0.3}, "r²SCAN at 500 eV, with the PAW files Mo_sv_GW, S_h": {"eV": 6.02, "percent_over_r²SCAN": 0.1}}, "the_methods_agree_on_its_sign": true}, "spin": "In r²SCAN, a start from parallel moments on the atoms around the damage finds no lower state with spin."}, "projectiles_from_r²SCAN's_threshold_for_any_damage": {"about": "The least energy with which each could hand a free atom of this element 7.93 eV, in one head-on collision. These aren't a real ion's thresholds: it loses energy on its way in and pushes on several atoms at once, but in a compound can hand on more by way of another element's atom.", "ions_eV": {"H": 67.1, "He": 20.1, "B": 10.5, "F": 8.49, "Ar": 8.03, "As": 9.45, "Xe": 12.6}, "electron_keV": 105.0}, "structures": {"about": "Lengths are in Å, positions are Cartesian, and atoms are counted from 0.", "primitive_cell": {"symbols": ["Mo", "Mo", "S", "S", "S", "S"], "cell": [[3.1732, 0.0, 0.0], [-1.5866, 2.7481, 0.0], [0.0, 0.0, 12.4355]], "positions": [[0.0, 1.832, 3.1089], [1.5866, 0.916, 9.3266], [0.0, 1.832, 7.7709], [1.5866, 0.916, 4.6646], [1.5866, 0.916, 1.5531], [0.0, 1.832, 10.8823]]}, "struck_atom_of_the_primitive_cell": 2, "supercell_in_primitive_vectors": [[3, 2, -1], [2, 3, 1], [5, 0, 0]], "struck_atom_of_the_supercell": {"number": 2, "starts_at": [0.0, 1.832, 7.773]}, "supercell_after_the_kick_of_8.29_eV": {"symbols": ["Mo", "Mo", "S", "S", "S", "S", "Mo", "Mo", "S", "S", "S", "S", "Mo", "Mo", "S", "S", "S", "S", "Mo", "Mo", "S", "S", "S", "S", "Mo", "Mo", "S", "S", "S", "S", "Mo", "Mo", "S", "S", "S", "S", "Mo", "Mo", "S", "S", "S", "S", "Mo", "Mo", "S", "S", "S", "S", "Mo", "Mo", "S", "S", "S", "S", "Mo", "Mo", "S", "S", "S", "S", "Mo", "Mo", "S", "S", "S", "S", "Mo", "Mo", "S", "S", "S", "S", "Mo", "Mo", "S", "S", "S", "S", "Mo", "Mo", "S", "S", "S", "S", "Mo", "Mo", "S", "S", "S", "S", "Mo", "Mo", "S", "S", "S", "S", "Mo", "Mo", "S", "S", "S", "S", "Mo", "Mo", "S", "S", "S", "S", "Mo", "Mo", "S", "S", "S", "S", "Mo", "Mo", "S", "S", "S", "S", "Mo", "Mo", "S", "S", "S", "S", "Mo", "Mo", "S", "S", "S", "S", "Mo", "Mo", "S", "S", "S", "S", "Mo", "Mo", "S", "S", "S", "S", "Mo", "Mo", "S", "S", "S", "S"], "cell": [[6.3464, 5.4961, -12.4355], [1.5866, 8.2442, 12.4355], [15.8659, 0.0, 0.0]], "positions": [[-0.15, 1.92, 3.29], [1.55, 0.94, 9.4], [0.62, 1.48, 5.68], [2.24, 0.54, 5.05], [1.52, 0.95, 1.83], [0.01, 1.83, 10.96], [3.24, 1.83, 3.21], [4.76, 0.91, 9.34], [3.12, 1.83, 7.83], [4.9, 0.91, 4.67], [4.73, 0.92, 1.57], [3.17, 1.81, 10.92], [1.55, 4.59, 3.16], [3.15, 3.65, 9.37], [1.55, 4.5, 7.81], [3.16, 3.68, 4.71], [3.14, 3.63, 1.61], [1.57, 4.58, 10.92], [6.36, 1.84, 3.07], [7.95, 0.91, 9.32], [6.34, 1.83, 7.78], [7.94, 0.92, 4.62], [7.91, 0.91, 1.5], [6.36, 1.82, 10.88], [4.73, 4.59, 3.13], [6.35, 3.66, 9.33], [4.74, 4.56, 7.8], [6.35, 3.67, 4.64], [6.3, 3.68, 1.54], [4.76, 4.58, 10.89], [3.15, 7.34, 3.11], [4.76, 6.41, 9.33], [3.17, 7.31, 7.77], [4.74, 6.42, 4.67], [4.73, 6.41, 1.56], [3.17, 7.33, 10.88], [9.49, 1.84, 3.05], [11.13, 0.91, 9.33], [9.54, 1.83, 7.77], [11.04, 0.93, 4.62], [11.07, 0.91, 1.5], [9.54, 1.82, 10.87], [7.9, 4.6, 3.08], [9.54, 3.66, 9.33], [7.94, 4.57, 7.78], [9.5, 3.68, 4.61], [9.47, 3.68, 1.5], [7.94, 4.57, 10.88], [6.32, 7.34, 3.11], [7.94, 6.41, 9.33], [6.35, 7.33, 7.78], [7.92, 6.42, 4.64], [7.89, 6.43, 1.53], [6.35, 7.32, 10.88], [4.74, 10.08, 3.12], [6.35, 9.16, 9.33], [4.78, 10.08, 7.77], [6.32, 9.16, 4.67], [6.33, 9.18, 1.57], [4.76, 10.08, 10.88], [12.61, 1.85, 3.06], [14.33, 0.94, 9.4], [12.79, 1.83, 7.81], [14.05, 0.94, 4.68], [14.28, 0.94, 1.61], [12.71, 1.81, 10.91], [11.06, 4.6, 3.05], [12.73, 3.64, 9.36], [11.14, 4.56, 7.79], [12.62, 3.7, 4.6], [12.65, 3.68, 1.49], [11.12, 4.57, 10.88], [9.49, 7.34, 3.08], [11.12, 6.4, 9.33], [9.53, 7.33, 7.78], [11.08, 6.42, 4.61], [11.06, 6.44, 1.5], [9.53, 7.32, 10.88], [7.91, 10.09, 3.13], [9.53, 9.16, 9.33], [7.94, 10.1, 7.8], [9.51, 9.15, 4.65], [9.47, 9.19, 1.54], [7.94, 10.07, 10.89], [6.32, 12.84, 3.16], [7.94, 11.94, 9.37], [6.4, 12.89, 7.81], [7.9, 11.91, 4.71], [7.94, 11.95, 1.61], [6.34, 12.84, 10.92], [14.22, 4.64, 3.06], [15.87, 3.61, 9.4], [14.33, 4.5, 7.81], [15.73, 3.85, 4.67], [15.85, 3.65, 1.6], [14.31, 4.58, 10.91], [12.67, 7.35, 3.05], [14.3, 6.39, 9.33], [12.71, 7.31, 7.77], [14.23, 6.45, 4.62], [14.26, 6.45, 1.5], [12.71, 7.32, 10.87], [11.11, 10.05, 3.07], [12.7, 9.15, 9.32], [11.11, 10.08, 7.78], [12.69, 9.14, 4.62], [12.68, 9.17, 1.5], [11.12, 10.07, 10.88], [9.56, 12.76, 3.22], [11.11, 11.91, 9.34], [9.49, 12.87, 7.83], [11.18, 11.79, 4.68], [11.08, 11.93, 1.57], [9.54, 12.84, 10.92], [15.84, 7.34, 3.08], [17.45, 6.39, 9.33], [15.87, 7.31, 7.77], [17.42, 6.45, 4.67], [17.44, 6.39, 1.57], [15.87, 7.33, 10.87], [14.27, 10.08, 3.07], [15.88, 9.15, 9.31], [14.29, 10.07, 7.77], [15.85, 9.17, 4.64], [15.87, 9.16, 1.53], [14.29, 10.07, 10.87], [12.71, 12.81, 3.1], [14.29, 11.9, 9.32], [12.69, 12.83, 7.78], [14.3, 11.9, 4.64], [14.27, 11.91, 1.53], [12.71, 12.82, 10.88], [17.44, 10.08, 3.09], [19.05, 9.16, 9.32], [17.47, 10.07, 7.76], [19.01, 9.17, 4.66], [19.03, 9.16, 1.55], [17.46, 10.07, 10.87], [15.86, 12.83, 3.07], [17.47, 11.91, 9.31], [15.88, 12.82, 7.76], [17.44, 11.92, 4.64], [17.45, 11.9, 1.53], [15.88, 12.82, 10.87], [19.01, 12.83, 3.08], [20.64, 11.92, 9.33], [19.06, 12.83, 7.77], [20.58, 11.91, 4.67], [20.64, 11.92, 1.57], [19.05, 12.82, 10.87]]}}, "run_times": ["r²SCAN+rVV10 relaxation of the crystal's own cell in VASP (6 atoms): 153 s on 16 vCPUs (AMD EPYC).", "r²SCAN relaxation in VASP (150 atoms): 508 s on 32 vCPUs (AMD EPYC).", "a leg of a r²SCAN trajectory in VASP, 4 runs (150 atoms): 2,002 to 3,680 s each on 32 vCPUs (AMD EPYC, Intel Xeon).", "r²SCAN relaxation after a trajectory, in VASP (150 atoms): 515 s on 32 vCPUs (AMD EPYC).", "single points in VASP (r²SCAN, PBEsol, RPBE), 3 runs (150 atoms): 210 to 395 s each on 32 vCPUs (AMD EPYC, Intel Xeon).", "single point in VASP (r²SCAN), 7 runs (150 atoms): 332 to 831 s each on 32 vCPUs (AMD EPYC, Intel Xeon).", "single points in VASP (r²SCAN, HSE06), 3 runs (150 atoms): 2,063 to 2,572 s each on 32 vCPUs (AMD EPYC, Intel Xeon).", "r²SCAN single point in VASP, with Bader's charges by critic2 (150 atoms): 210 s on 32 vCPUs (AMD EPYC)."]}